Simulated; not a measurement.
{"formula": "Bi2SiO5", "space_group": "C2/c", "property": "electronic permittivity and Born charges", "method": {"name": "HSE06 perturbation theory, with the ions held, on the structure from r²SCAN", "program": "dft", "known_error": "In our tests of HSE06 on 19 crystals without moments, the electronic permittivity was typically 2% from the measured one, and at worst 35% too low."}, "notes": ["The indices and the reflectance, at normal incidence, hold well below the gap and above the vibrations, and the polarisability is by Clausius and Mossotti's relation. A single permittivity is a mean over directions, and the single index and the reflectance follow from the mean electronic permittivity. The principal indices are listed lowest first, and the birefringence is their spread.", "Tensors have x along a and y in the plane of a and b, and a Born tensor is that of the atom at its site's listed position, with a row for each direction of the field. An element's sites are numbered in the structure's order.", "The structure's stability wasn't tested in HSE06.", "The values leave out spin–orbit coupling.", "The remaining notes are on the crystal's structure and ground state.", "With spin–orbit coupling a gap in r²SCAN is usually too narrow, so it needn't be nearer the real one than the gap without."], "caution": "The crystal's structure or ground state is in some doubt; see the notes after the results.", "structure": {"cell": {"a": 14.447, "b": 6.884, "c": 11.095, "beta": 121.52}, "sites": [["Bi", "8f", 0.0471, 0.2461, 0.4877], ["Bi", "8f", 0.1474, 0.109, 0.8406], ["Si", "8f", 0.1802, 0.4176, 0.3211], ["O", "8f", 0.0208, 0.0788, 0.9004], ["O", "8f", 0.0987, 0.5223, 0.1707], ["O", "8f", 0.1269, 0.2117, 0.3286], ["O", "8f", 0.1932, 0.4461, 0.9505], ["O", "8f", 0.1998, 0.1151, 0.6569]], "relaxed_in": "r²SCAN", "starting_structure": "a calculated one from the Alexandria database"}, "values": {"electronic_permittivity": 4.37, "refractive_index": 2.09, "principal_refractive_indices": [2.045, 2.089, 2.137], "birefringence": 0.092, "reflectance_below_the_gap": 0.125, "electronic_polarisability_Å3_per_formula_unit": 14.9, "electronic_permittivity_tensor": [[4.22, 0, -0.11], [0, 4.36, 0], [-0.11, 0, 4.53]], "born_charges_e": [{"site": "Bi1", "mean": 4.51, "tensor": [[3.8, 0.06, -0.62], [-0.17, 4.83, 0.25], [-0.4, 0.24, 4.91]]}, {"site": "Bi2", "mean": 4.5, "tensor": [[4.22, 0.59, 0.11], [0.52, 4.35, 0.21], [0.08, 0.08, 4.92]]}, {"site": "Si", "mean": 3.67, "tensor": [[3.94, 0.4, 0.46], [0.02, 3.67, 0.01], [0.03, -0.11, 3.41]]}, {"site": "O1", "mean": -2.72, "tensor": [[-3.38, 0.5, 0.79], [0.39, -2.24, 0.22], [0.71, 0.47, -2.54]]}, {"site": "O2", "mean": -2.54, "tensor": [[-1.35, -0.23, -0.44], [-0.21, -2.96, 0.8], [-0.37, 0.49, -3.31]]}, {"site": "O3", "mean": -2.56, "tensor": [[-2.18, -0.56, 0.44], [-0.43, -3.65, 0.13], [0.47, 0.17, -1.84]]}, {"site": "O4", "mean": -2.45, "tensor": [[-1.59, -0.03, -0.65], [0, -2.66, 0.19], [-0.38, 0.27, -3.1]]}, {"site": "O5", "mean": -2.41, "tensor": [[-3.46, 0.41, -0.09], [0.54, -1.34, 0.41], [-0.13, 0.43, -2.44]]}]}, "ground_state": {"method": "r²SCAN", "program": "dft", "energy_above_hull_meV_per_atom": 49, "magnetic_order": "none"}, "notes_on_the_results": {"notes": ["The remaining notes are on the crystal's structure and ground state.", "The crystal's relaxation moved far from the starting structure.", "Another structure of this formula, one from the Materials Project in space group Cmc2_1, lies 38 meV per atom below the crystal.", "Without spin–orbit coupling, a wide gap in r²SCAN of an oxide of Bi is typically within about 10% of the measured edge of absorption."]}, "run_times": {"this_property": ["HSE06 single point (32 atoms, 9 k-points): 30 s on 16 vCPUs (Intel Xeon).", "HSE06 DFPT permittivity and Born charges with their ground state (32 atoms, 9 k-points, further k-points of its own for the field's response): 3.1 min on 16 vCPUs (Intel Xeon).", "Together these used 58 vCPU-minutes."]}}